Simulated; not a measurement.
{"series": "Wet etching by H₂O₂, as an oxidant, with 3 further water molecules: Ge–GeH₃, with H or F on the centre", "what_changes": "the number of F groups on the centre", "about": "These values are gathered from the members' own records, and the series may have further members that aren't given here. A pair of members is compared in the methods that have both. The methods disagree on it if two put it in opposite orders, each by more than any stated margin, and it's otherwise too close to tell if one is within that margin. Signs are counted likewise. A percentage is null where the mean size is within the margin. Agreement between methods doesn't show that they're right.", "quantities": [{"quantity": "the free-energy barrier at 25 °C, in kJ/mol, as the largest rise from the separate reactants, their complex or an intermediate", "methods_and_checks": ["Each cluster is a free molecule, whose name gives the bond that breaks after a dash, or as atoms 1 and 2 of its SMILES, and one step's rate isn't a film's etch rate. The functionals' values are def2-TZVPD single points by PySCF 2.15.1, in SMD water unless another continuum is named, on B3LYP-D4's structures, which a learned potential proposed, and with B3LYP-D4's vibrations. Any CCSD(T) is Psi4 1.11's DLPNO, with MP2's correction to the basis limit and ωB97M-V's solvation. The separate reactants are the cluster alone, and the etchant with its waters, each at 1 mol/L but for water, which is pure. Every method's barrier is along the path whose top is the lowest found by ωB97M-V, though it may start from a minimum beside that path, and every method's highest free energy is on that same path, which needn't be the lowest by the other methods. These calculations missed their check against measurements. ωB97M-V's barriers are 13 kJ/mol (17%) off on average for molecules in water, and order 49 of 53 clearly different pairs rightly, but its differences are about as far off as the measured ones are large. Against films' etch rates it's 27 kJ/mol (30%) off for Si, Ge and their compounds, and 44 (54%) too low for metals' oxides. It orders only 24 of 35 clear pairs of films rightly, and wrongly makes nitride faster than silica in dilute HF, and Ge slower than Si in H₂O₂.", "In our oxidations by peroxides, ωB97M-V is on average 14 kJ/mol (about 12% of the barrier) above CCSD(T) at 100 highest saddles whose O–O is over 1.7 Å, by up to 49, but on average level with it at 292 shorter ones. So a barrier with a long O–O is probably too high, and its choice between two mechanisms with unlike O–O lengths is unreliable.", "The products' complex is the lowest oxidised form that was found, which may lie further steps beyond the last saddle."], "members": [{"member": "GeH₃–GeH₃", "note": "Oxidation in one step. Its record lists a doubt.", "ωB97M-V": 171.6, "PBE0-D3(BJ)": 162.3, "LC-ωPBE-D3(BJ)": 195.5, "ωB97M-V in C-PCM": 174.0}, {"member": "GeH₂F–GeH₃", "note": "Oxidation in several steps.", "ωB97M-V": 130.6, "PBE0-D3(BJ)": 117.4, "r²SCAN-D4": 81.8, "LC-ωPBE-D3(BJ)": 152.5, "ωB97M-V in C-PCM": 130.3}, {"member": "GeHF₂–GeH₃", "note": "Oxidation in several steps.", "ωB97M-V": 117.9, "PBE0-D3(BJ)": 104.5, "r²SCAN-D4": 68.7, "LC-ωPBE-D3(BJ)": 140.4, "ωB97M-V in C-PCM": 112.5}, {"member": "GeF₃–GeH₃", "note": "Oxidation in several steps. Its record lists a doubt.", "ωB97M-V": 88.1, "PBE0-D3(BJ)": 82.8, "r²SCAN-D4": 57.4, "LC-ωPBE-D3(BJ)": 120.6, "ωB97M-V in C-PCM": 82.6}]}, {"quantity": "the path's highest free energy above the separate reactants at 25 °C, in kJ/mol", "methods_and_checks": ["Each cluster is a free molecule, whose name gives the bond that breaks after a dash, or as atoms 1 and 2 of its SMILES, and one step's rate isn't a film's etch rate. The functionals' values are def2-TZVPD single points by PySCF 2.15.1, in SMD water unless another continuum is named, on B3LYP-D4's structures, which a learned potential proposed, and with B3LYP-D4's vibrations. Any CCSD(T) is Psi4 1.11's DLPNO, with MP2's correction to the basis limit and ωB97M-V's solvation. The separate reactants are the cluster alone, and the etchant with its waters, each at 1 mol/L but for water, which is pure. Every method's barrier is along the path whose top is the lowest found by ωB97M-V, though it may start from a minimum beside that path, and every method's highest free energy is on that same path, which needn't be the lowest by the other methods. These calculations missed their check against measurements. ωB97M-V's barriers are 13 kJ/mol (17%) off on average for molecules in water, and order 49 of 53 clearly different pairs rightly, but its differences are about as far off as the measured ones are large. Against films' etch rates it's 27 kJ/mol (30%) off for Si, Ge and their compounds, and 44 (54%) too low for metals' oxides. It orders only 24 of 35 clear pairs of films rightly, and wrongly makes nitride faster than silica in dilute HF, and Ge slower than Si in H₂O₂.", "In our oxidations by peroxides, ωB97M-V is on average 14 kJ/mol (about 12% of the barrier) above CCSD(T) at 100 highest saddles whose O–O is over 1.7 Å, by up to 49, but on average level with it at 292 shorter ones. So a barrier with a long O–O is probably too high, and its choice between two mechanisms with unlike O–O lengths is unreliable.", "The products' complex is the lowest oxidised form that was found, which may lie further steps beyond the last saddle."], "members": [{"member": "GeH₃–GeH₃", "ωB97M-V": 171.6, "PBE0-D3(BJ)": 162.3, "LC-ωPBE-D3(BJ)": 195.5, "ωB97M-V in C-PCM": 174.0}, {"member": "GeH₂F–GeH₃", "ωB97M-V": 130.6, "PBE0-D3(BJ)": 117.4, "r²SCAN-D4": 81.8, "LC-ωPBE-D3(BJ)": 152.5, "ωB97M-V in C-PCM": 130.3}, {"member": "GeHF₂–GeH₃", "ωB97M-V": 117.9, "PBE0-D3(BJ)": 104.5, "r²SCAN-D4": 68.7, "LC-ωPBE-D3(BJ)": 140.4, "ωB97M-V in C-PCM": 112.5}, {"member": "GeF₃–GeH₃", "ωB97M-V": 88.1, "PBE0-D3(BJ)": 82.8, "r²SCAN-D4": 57.4, "LC-ωPBE-D3(BJ)": 120.6, "ωB97M-V in C-PCM": 82.6}]}, {"quantity": "the free energy of the whole reaction with the neutral reagent, between separate molecules with no explicit water at 25 °C, in kJ/mol", "methods_and_checks": ["Each cluster is a free molecule, whose name gives the bond that breaks after a dash, or as atoms 1 and 2 of its SMILES, and one step's rate isn't a film's etch rate. The functionals' values are def2-TZVPD single points by PySCF 2.15.1, in SMD water unless another continuum is named, on B3LYP-D4's structures, which a learned potential proposed, and with B3LYP-D4's vibrations. Any CCSD(T) is Psi4 1.11's DLPNO, with MP2's correction to the basis limit and ωB97M-V's solvation. The separate reactants are the cluster alone, and the etchant with its waters, each at 1 mol/L but for water, which is pure.", "Against eight measured equilibria, ωB97M-V's net reactions are 28 kJ/mol (109%) too favourable for the four in which HF replaces a borate's OH, and 6 (47%) off on average for the rest."], "members": [{"member": "GeH₃–GeH₃", "ωB97M-V": -346.6, "PBE0-D3(BJ)": -330.4, "r²SCAN-D4": -339.3, "LC-ωPBE-D3(BJ)": -344.6, "CCSD(T)": -353.3, "ωB97M-V in C-PCM": -341.0}, {"member": "GeH₂F–GeH₃", "ωB97M-V": -366.8, "PBE0-D3(BJ)": -351.0, "r²SCAN-D4": -361.1, "LC-ωPBE-D3(BJ)": -365.5, "CCSD(T)": -374.8, "ωB97M-V in C-PCM": -363.5}, {"member": "GeHF₂–GeH₃", "ωB97M-V": -366.8, "PBE0-D3(BJ)": -351.6, "r²SCAN-D4": -362.6, "LC-ωPBE-D3(BJ)": -366.9, "CCSD(T)": -376.0, "ωB97M-V in C-PCM": -367.3}, {"member": "GeF₃–GeH₃", "ωB97M-V": -328.0, "PBE0-D3(BJ)": -316.1, "r²SCAN-D4": -327.2, "LC-ωPBE-D3(BJ)": -331.6, "CCSD(T)": -340.9, "ωB97M-V in C-PCM": -334.5}], "agreement": {"margin": 4.0, "all methods": {"on_each_member's_sign": {"agree": 4, "disagree": 0}, "on_each_pair's_order": {"agree": 5, "disagree": 0, "too_close_to_tell": 1}}, "PBE0-D3(BJ) against ωB97M-V": {"on_each_member's_sign": {"agree": 4, "disagree": 0}, "on_each_pair's_order": {"agree": 5, "disagree": 0, "too_close_to_tell": 1}, "mean_difference": 14.8, "mean_absolute_difference_as_percent_of_the_mean_size": 4.2, "mean_absolute_difference_in_changes_between_members_as_percent_of_their_mean_size": 9.9}, "r²SCAN-D4 against ωB97M-V": {"on_each_member's_sign": {"agree": 4, "disagree": 0}, "on_each_pair's_order": {"agree": 5, "disagree": 0, "too_close_to_tell": 1}, "mean_difference": 4.5, "mean_absolute_difference_as_percent_of_the_mean_size": 1.3, "mean_absolute_difference_in_changes_between_members_as_percent_of_their_mean_size": 15.4}, "LC-ωPBE-D3(BJ) against ωB97M-V": {"on_each_member's_sign": {"agree": 4, "disagree": 0}, "on_each_pair's_order": {"agree": 5, "disagree": 0, "too_close_to_tell": 1}, "mean_difference": -0.1, "mean_absolute_difference_as_percent_of_the_mean_size": 0.5, "mean_absolute_difference_in_changes_between_members_as_percent_of_their_mean_size": 13.3}, "CCSD(T) against ωB97M-V": {"on_each_member's_sign": {"agree": 4, "disagree": 0}, "on_each_pair's_order": {"agree": 5, "disagree": 0, "too_close_to_tell": 1}, "mean_difference": -9.2, "mean_absolute_difference_as_percent_of_the_mean_size": 2.6, "mean_absolute_difference_in_changes_between_members_as_percent_of_their_mean_size": 14.5}, "ωB97M-V in C-PCM against ωB97M-V": {"on_each_member's_sign": {"agree": 4, "disagree": 0}, "on_each_pair's_order": {"agree": 5, "disagree": 0, "too_close_to_tell": 1}, "mean_difference": 0.475, "mean_absolute_difference_as_percent_of_the_mean_size": 1.1, "mean_absolute_difference_in_changes_between_members_as_percent_of_their_mean_size": 29.4}}}]}